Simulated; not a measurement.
{"formula": "Sr5Al2Sb6", "space_group": "Pbam", "property": "Bader charges", "method": {"name": "r²SCAN+rVV10, with Bader's analysis of the density", "program": "our DFT code", "known_error": "In our tests on over 100 crystals, our DFT code's and VASP's mean charges of an element differed by 0.01 e in the median, and by about 0.3 e at most, in perchlorates, where our DFT code's match a calculation with all the electrons."}, "notes": ["Sites are numbered by element in the order of the structure's list, and are given only where an element's atoms differ by 0.05 e or more.", "A Bader charge is not an oxidation state: in a salt it's usually smaller, and in an alloy it also counts how the atoms share the space.", "Our own script averages the atoms' charges, and gives any maximum of the density on a bond between two like atoms of a non-metal or metalloid to those atoms.", "The values leave out spin–orbit coupling."], "caution": "The crystal's structure or ground state is in some doubt; see the notes after the results.", "structure": {"cell": {"a": 12.692, "b": 14.584, "c": 4.573}, "sites": [["Sr", "2a", 0, 0, 0], ["Sr", "4g", 0.0906, 0.2498, 0], ["Sr", "4g", 0.1726, 0.5139, 0], ["Al", "4h", 0.1728, 0.709, 0.5], ["Sb", "4g", 0.1614, 0.8141, 0], ["Sb", "4h", 0.0138, 0.4024, 0.5], ["Sb", "4h", 0.1596, 0.0958, 0.5]], "relaxed_in": "r²SCAN+rVV10", "starting_structure": "a calculated one from the Alexandria database"}, "values": {"mean_charges_e": {"Sr": 1.4, "Al": 1.5, "Sb": -1.67}, "charges_of_unlike_sites_e": {"Sb1": -1.75, "Sb2": -1.34, "Sb3": -1.91}, "mean_basin_volumes_Å3": {"Sr": 20.6, "Al": 12.7, "Sb": 49.1}}, "ground_state": {"method": "r²SCAN+rVV10", "program": "our DFT code", "energy_above_hull_meV_per_atom": 0, "magnetic_order": "none"}, "notes_on_the_results": {"notes": ["The remaining notes are on the crystal's structure and ground state.", "The ground state's band edges weren't searched for again with spin–orbit coupling, so its gap with that may be too wide.", "In r²SCAN+rVV10, a gap as narrow as this crystal's is often half the real one, or less."]}, "run_times": {"this_property": ["Our DFT code, r²SCAN+rVV10 single point with Bader charges (26 atoms, 60 k-points): 28 s on 16 vCPUs (Intel Xeon)."]}}